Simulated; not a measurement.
{"formula": "Cr2O3", "space_group": "R-3c", "property": "the gap and the moments in a hybrid functional", "method": {"name": "a hybrid functional, starting from the crystal as relaxed in r²SCAN+U (U = 1 eV on Cr)", "program": "dft", "settings": {"hybrid": "B3LYP"}, "run_in": "B3LYP", "as_run": ["The DFT code calculated the crystal as relaxed in r²SCAN+U, with no atom moved and in its magnetic order, in B3LYP, which has 20% exact exchange at every range, with parameters fitted to molecules."], "in_general": "Bands and any moments are made self-consistent in the hybrid from the ground state's magnetic order, with atoms held and without spin–orbit coupling. The less a crystal screens, the more exact exchange it needs. In our tests against 125 nonmagnetic solids' measured gaps, HSE06 was mostly nearer where PBE0 gave under 5 eV, which averaged 0.5 too wide. PBE0 was nearer above. Beyond 6.5 eV both fell short. The DFT code gives the levels and the moments, and our own scripts find the band edges among them."}, "notes": ["The DFT code calculated the crystal as relaxed in r²SCAN+U, with no atom moved and in its magnetic order, in B3LYP, which has 20% exact exchange at every range, with parameters fitted to molecules."], "values": {"band_gap_by_B3LYP_in_eV": 4.62}, "structure": {"cell": {"a": 4.966, "c": 13.635}, "sites": [["Cr", "12c", 0, 0, 0.1525], ["O", "18e", 0.3057, 0, 0.25]], "relaxed_in": "r²SCAN+U (U = 1 eV on Cr)", "starting_structure": "a measured one from the Crystallography Open Database"}, "notes_on_the_results": {"notes": ["Band gap (B3LYP): 4.62 eV, indirect, from a point near k = (0.2, 0.2, 0) to a point near k = (0, 0.37, 0.67). The least direct gap is 4.67 eV, at the zone-boundary point k = (0, 0.5, 1). r²SCAN+U's own gap is 3.03 eV, and its least direct gap is 3.10 eV. Here k is in the reciprocal axes of the conventional cell.", "Moments in B3LYP: Cr 2.41 (2.40 before) μB, with a net moment of 0.00 μB per formula unit."]}, "run_times": {"this_calculation": ["B3LYP single point with band energies (10 atoms, 4×4×4 k-mesh, bands at 3 k-points, spin-polarised): 73 s on 16 vCPUs (Intel Xeon)."]}}